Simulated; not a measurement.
{"series": "Core levels after a step on bare Ru(0001): AlMe₃ monomer loses one Me after another, the first as it arrives from the gas", "what_changes": "the number of ligands already lost", "about": "These values are gathered from the members' own records, and the series may have further members that aren't given here. A pair of members is compared in the methods that have both. The methods disagree on it if two put it in opposite orders, each by more than any stated margin, and it's otherwise too close to tell if one is within that margin. Signs are counted likewise. A percentage is null where the mean size is within the margin. Agreement between methods doesn't show that they're right.", "quantities": [{"quantity": "Al 2p3/2 binding energy from the Fermi level, in eV", "methods_and_checks": ["Plane-wave PAW DFT in VASP 6.6.1, as the difference of total energies with and without a core hole, corrected on a surface for the hole's periodic images. Each functional takes the same structure, which r²SCAN+rVV10 in our DFT code relaxed, mostly from a learned potential's proposal. Each element's binding energies are tied to one measured line, so the functionals' agreement on their size shows little, and it's their changes between members that test them. The runs have a frozen core, and on our test molecules r²SCAN's 2p shifts of Al, Si, P and S were on average 6 to 7% larger than all-electron PySCF's, by up to 0.6 eV, and some metals' were off by as large a share or more. A small shift whose initial- and final-state parts nearly cancel can be off by a larger one. A member with unlike atoms of an element gives the sort that its note names. Unless the quantity names an element, that atom can be of another element from one member to the next, as the one that binds comes first. Outside metals each face has its own zero, its vacuum level, so a change of binding energy between faces includes that of their potentials, and spectra wouldn't show it as it stands. Members can differ in their site and coverage, and their own records have the known errors."], "members": [{"member": "0", "note": "2p3/2 of Al in C2H6Al, bonded to 2 C, and to 3 Ru of the surface; its sort is unchecked against measurements", "r²SCAN": 72.48, "RPBE": 72.53, "PBEsol": 72.5}, {"member": "1", "note": "2p3/2 of Al, bonded to 3 Ru of the surface; its own record has a doubt; its sort is unchecked against measurements", "r²SCAN": 71.93, "RPBE": 72.03, "PBEsol": 72.14}], "agreement": {"margin": 0.1, "all methods": {"on_each_member's_sign": {"agree": 2, "disagree": 0}, "on_each_pair's_order": {"agree": 1, "disagree": 0}}, "RPBE against r²SCAN": {"on_each_member's_sign": {"agree": 2, "disagree": 0}, "on_each_pair's_order": {"agree": 1, "disagree": 0}, "mean_difference": 0.075, "mean_absolute_difference_as_percent_of_the_mean_size": 0.1, "mean_absolute_difference_in_changes_between_members_as_percent_of_their_mean_size": 9.1}, "PBEsol against r²SCAN": {"on_each_member's_sign": {"agree": 2, "disagree": 0}, "on_each_pair's_order": {"agree": 1, "disagree": 0}, "mean_difference": 0.115, "mean_absolute_difference_as_percent_of_the_mean_size": 0.2, "mean_absolute_difference_in_changes_between_members_as_percent_of_their_mean_size": 34.5}}}, {"quantity": "C 1s binding energy from the Fermi level, in eV", "methods_and_checks": ["Plane-wave PAW DFT in VASP 6.6.1, as the difference of total energies with and without a core hole, corrected on a surface for the hole's periodic images. Each functional takes the same structure, which r²SCAN+rVV10 in our DFT code relaxed, mostly from a learned potential's proposal. Each element's binding energies are tied to one measured line, so the functionals' agreement on their size shows little, and it's their changes between members that test them. The runs have a frozen core, and on our test molecules r²SCAN's 2p shifts of Al, Si, P and S were on average 6 to 7% larger than all-electron PySCF's, by up to 0.6 eV, and some metals' were off by as large a share or more. A small shift whose initial- and final-state parts nearly cancel can be off by a larger one. A member with unlike atoms of an element gives the sort that its note names. Unless the quantity names an element, that atom can be of another element from one member to the next, as the one that binds comes first. Outside metals each face has its own zero, its vacuum level, so a change of binding energy between faces includes that of their potentials, and spectra wouldn't show it as it stands. Members can differ in their site and coverage, and their own records have the known errors."], "members": [{"member": "0", "note": "1s of C in CH3, bonded to 3 H, and to 2 Ru of the surface; its sort is unchecked against measurements", "r²SCAN": 283.89, "RPBE": 283.96, "PBEsol": 284.01}, {"member": "1", "note": "1s of C in CH3, bonded to 3 H, and to 3 Ru of the surface; its own record has a doubt; its sort is unchecked against measurements", "r²SCAN": 284.22, "RPBE": 284.29, "PBEsol": 284.35}], "agreement": {"margin": 0.1, "all methods": {"on_each_member's_sign": {"agree": 2, "disagree": 0}, "on_each_pair's_order": {"agree": 1, "disagree": 0}}, "RPBE against r²SCAN": {"on_each_member's_sign": {"agree": 2, "disagree": 0}, "on_each_pair's_order": {"agree": 1, "disagree": 0}, "mean_difference": 0.07, "mean_absolute_difference_as_percent_of_the_mean_size": 0.0, "mean_absolute_difference_in_changes_between_members_as_percent_of_their_mean_size": 0.0}, "PBEsol against r²SCAN": {"on_each_member's_sign": {"agree": 2, "disagree": 0}, "on_each_pair's_order": {"agree": 1, "disagree": 0}, "mean_difference": 0.125, "mean_absolute_difference_as_percent_of_the_mean_size": 0.0, "mean_absolute_difference_in_changes_between_members_as_percent_of_their_mean_size": 3.0}}}, {"quantity": "shift from the substrate's own line, of a surface atom that the species has changed, in eV", "methods_and_checks": ["Plane-wave PAW DFT in VASP 6.6.1, as the difference of total energies with and without a core hole, corrected on a surface for the hole's periodic images. Each functional takes the same structure, which r²SCAN+rVV10 in our DFT code relaxed, mostly from a learned potential's proposal. Each element's binding energies are tied to one measured line, so the functionals' agreement on their size shows little, and it's their changes between members that test them. The runs have a frozen core, and on our test molecules r²SCAN's 2p shifts of Al, Si, P and S were on average 6 to 7% larger than all-electron PySCF's, by up to 0.6 eV, and some metals' were off by as large a share or more. A small shift whose initial- and final-state parts nearly cancel can be off by a larger one. A member with unlike atoms of an element gives the sort that its note names. Unless the quantity names an element, that atom can be of another element from one member to the next, as the one that binds comes first. Outside metals each face has its own zero, its vacuum level, so a change of binding energy between faces includes that of their potentials, and spectra wouldn't show it as it stands. Members can differ in their site and coverage, and their own records have the known errors."], "members": [{"member": "0", "note": "3d5/2 of surface Ru bonded to 9 Ru, and to C and Al of the species; its sort is unchecked against measurements", "r²SCAN": -0.26, "RPBE": -0.25, "PBEsol": -0.25}, {"member": "1", "note": "3d5/2 of surface Ru bonded to 9 Ru, and to C of the species; its own record has a doubt; its sort is unchecked against measurements", "r²SCAN": -0.2, "RPBE": -0.19, "PBEsol": -0.17}], "agreement": {"margin": 0.1, "all methods": {"on_each_member's_sign": {"agree": 2, "disagree": 0}, "on_each_pair's_order": {"agree": 0, "disagree": 0, "too_close_to_tell": 1}}, "RPBE against r²SCAN": {"on_each_member's_sign": {"agree": 2, "disagree": 0}, "on_each_pair's_order": {"agree": 0, "disagree": 0, "too_close_to_tell": 1}, "mean_difference": 0.01, "mean_absolute_difference_as_percent_of_the_mean_size": 4.3, "mean_absolute_difference_in_changes_between_members_as_percent_of_their_mean_size": null}, "PBEsol against r²SCAN": {"on_each_member's_sign": {"agree": 2, "disagree": 0}, "on_each_pair's_order": {"agree": 0, "disagree": 0, "too_close_to_tell": 1}, "mean_difference": 0.02, "mean_absolute_difference_as_percent_of_the_mean_size": 8.7, "mean_absolute_difference_in_changes_between_members_as_percent_of_their_mean_size": null}}}]}